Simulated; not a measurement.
{"formula": "LuYO3", "space_group": "C2", "property": "relaxed structure and formation energy", "method": {"name": "r²SCAN", "program": "dft", "known_error": "On oxides and halides in our tests, it missed measured formation enthalpies by 0.07 eV per atom and volumes by 1% on average. Its competing phases and elements may have used any of our builds. Put on one zero, their energies agreed within 0.13 meV per atom in nine of ten, but about one magnetic run in fifty ended in another state."}, "notes": ["A learned potential took the relaxation's first steps, and DFT finished it. No distortion of lower symmetry was looked for, except any that an order of spins or orbitals brings, so the crystal may be unstable against one.", "The hull is built from a list of measured and predicted phases of these elements, in the same method. Most of those were relaxed by a learned potential and then loosely by DFT, which in a few left the potential's cell as it was.", "In our tests the cohesive energies of 22 transition metals missed by 0.4 eV per atom on average, and a compound carries its elements' errors in proportion.", "A label such as Lu1 counts that element's sites, in the structure's order.", "The formation energy is relative to hcp Lu (ferromagnetic in r²SCAN, unlike the real metal; the moments lower that metal by about 25 meV per Lu atom), hcp Y (ferromagnetic in r²SCAN, unlike the real metal; the moments lower that metal by about 40 meV per Y atom) and O₂ molecules.", "The gap in r²SCAN is typically 20 to 30% too narrow, by our tests."], "structure": {"cell": {"a": 14.822, "b": 10.485, "c": 10.481, "beta": 135}, "sites": [["Lu", "2a", 0, 0, 0], ["Lu", "2a", 0, 0.4987, 0], ["Lu", "4c", 0.2181, 0.4671, 0.9683], ["Lu", "4c", 0.249, 0.2171, 0.2156], ["Lu", "4c", 0.2491, 0.717, 0.2806], ["Y", "2b", 0, 0.4357, 0.5], ["Y", "2b", 0, 0.9343, 0.5], ["Y", "4c", 0.0009, 0.217, 0.7515], ["Y", "4c", 0.0024, 0.7175, 0.7549], ["Y", "4c", 0.2187, 0.9671, 0.4684], ["O", "4c", 0.0994, 0.3477, 0.9925], ["O", "4c", 0.0989, 0.8472, 0.2039], ["O", "4c", 0.101, 0.0886, 0.4936], ["O", "4c", 0.1016, 0.5882, 0.7109], ["O", "4c", 0.1278, 0.5756, 0.2768], ["O", "4c", 0.1299, 0.3566, 0.4793], ["O", "4c", 0.1302, 0.0733, 0.9791], ["O", "4c", 0.1323, 0.8589, 0.785], ["O", "4c", 0.1407, 0.1195, 0.2578], ["O", "4c", 0.1422, 0.8123, 0.5228], ["O", "4c", 0.1442, 0.616, 0.0255], ["O", "4c", 0.1454, 0.316, 0.7663]], "relaxed_in": "r²SCAN", "before_relaxation": {"source": "a guess, made by putting other elements into another crystal's structure, and relaxing or resizing it with learned potentials", "space_group": "C2", "cell": {"a": 14.835, "b": 10.492, "c": 10.491, "beta": 134.99}, "sites": [["Lu", "2a", 0, 0, 0], ["Lu", "2a", 0, 0.4983, 0], ["Lu", "4c", 0.2182, 0.4674, 0.9686], ["Lu", "4c", 0.2489, 0.2173, 0.2158], ["Lu", "4c", 0.249, 0.7172, 0.2802], ["Y", "2b", 0, 0.4359, 0.5], ["Y", "2b", 0, 0.9341, 0.5], ["Y", "4c", 0.0011, 0.2169, 0.7514], ["Y", "4c", 0.0022, 0.7169, 0.7546], ["Y", "4c", 0.2186, 0.9672, 0.4681], ["O", "4c", 0.0993, 0.3478, 0.9923], ["O", "4c", 0.0992, 0.8477, 0.2043], ["O", "4c", 0.1012, 0.0885, 0.4939], ["O", "4c", 0.1015, 0.5882, 0.7108], ["O", "4c", 0.128, 0.5754, 0.2767], ["O", "4c", 0.1299, 0.3569, 0.4793], ["O", "4c", 0.1307, 0.0735, 0.9796], ["O", "4c", 0.1327, 0.8587, 0.7856], ["O", "4c", 0.1405, 0.1197, 0.2573], ["O", "4c", 0.1421, 0.8127, 0.5231], ["O", "4c", 0.144, 0.6162, 0.0256], ["O", "4c", 0.1456, 0.3164, 0.7663]]}}, "values": {"formation_energy_eV_per_atom": -3.863, "energy_above_hull_meV_per_atom": 3, "cohesive_energy_eV_per_atom": 7.26, "band_gap_eV": 4.41, "gap_is_direct": true, "least_direct_gap_eV": 4.41, "density_g_per_cm3": 7.19, "volume_Å3_per_atom": 14.4, "magnetic_order": "none", "dimensions_of_bonding": 3, "is_polar": true, "nearest_neighbours_Å": {"Lu–O": 2.19, "Y–O": 2.22}, "neighbours": {"Lu1, Lu2, Lu3, Lu4 and Lu5": "6 O at 2.19 to 2.32 Å", "Y1, Y2, Y3, Y4 and Y5": "6 O at 2.22 to 2.35 Å", "O1, O7 and O11": "3 Lu at 2.19 to 2.32 Å and 1 Y at 2.27 to 2.28 Å", "O2 and O12": "2 Lu at 2.20 to 2.22 Å and 2 Y at 2.28 to 2.35 Å", "O3 and O10": "1 Lu at 2.21 to 2.22 Å and 3 Y at 2.24 to 2.33 Å", "O4, O5, O8 and O9": "2 Lu at 2.19 to 2.31 Å and 2 Y at 2.24 to 2.27 Å", "O6": "3 Y (1 at 2.22, 1 at 2.24 and 1 at 2.26 Å) and 1 Lu at 2.30 Å"}, "shortest_distances_of_other_pairs_Å": {"Lu–Y": 3.45, "Lu–Lu": 3.48, "Y–Y": 3.49}, "lowest_mixture_of_other_formulas": [{"formula": "Lu2O3", "space_group": "Ia-3", "share_of_atoms": 0.5, "formation_energy_eV_per_atom": -3.86, "structure_is_from": "the Materials Project"}, {"formula": "Y2O3", "space_group": "Ia-3", "share_of_atoms": 0.5, "formation_energy_eV_per_atom": -3.871, "structure_is_from": "the Materials Project"}], "energy_above_that_mixture_meV_per_atom": 3}, "notes_on_the_results": {"notes": ["Through its 6 O, each Lu shares edges with 1 to 4 Lu and 2 to 5 Y, and corners with 1 to 4 Lu (Lu–O–Lu 127 to 128°) and 2 to 5 Y. Through its 6 O, each Y shares edges with 2 to 4 Lu and 2 to 4 Y, and corners with 2 to 4 Lu and 2 to 4 Y (Y–O–Y 122 to 125°).", "Learned potentials relaxed some other structures of this formula and put them higher, and DFT didn't calculate them. The nearest are in space groups Pnma and P6_3/mmc, and are estimated to lie about 60 and 65 meV per atom higher.", "The relaxed crystal is itself among the listed phases, one built by analogy with a form of TmYO₃.", "No moments survive from a start with parallel spins.", "The band gap is direct, at Γ."]}, "run_times": {"relaxation_and_ground_state": ["The learned potential PET-MAD, first guess at the structure, which DFT may not use (40 atoms): 9 s on 4 vCPUs (Intel Xeon).", "r²SCAN single point, 2 runs (40 atoms): 36 s (4×4×4 k-mesh) and 38 s (24 k-points, spin-polarised) on 16 vCPUs (AMD EPYC).", "r²SCAN relaxation (40 atoms, 24 k-points, 4 steps): 28 s on 16 vCPUs (AMD EPYC).", "r²SCAN single point with band energies, 2 runs (40 atoms, 24 k-points): 18 s (bands at 5 k-points) and 60 s (bands at 68 k-points) on 16 vCPUs (AMD EPYC).", "Together these used 49 vCPU-minutes."]}}